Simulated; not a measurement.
{"formula": "Hf3Mn", "space_group": "Immm", "property": "electric field gradients and quadrupole couplings", "method": {"name": "r²SCAN", "program": "dft", "known_error": "In our tests on 74 crystals, 83 quadrupole couplings of various elements lay typically 10% from the measured ones, and within 25% four times in five, though small ones can be far off."}, "notes": ["The gradients are for atoms at rest. Vzz is the tensor's principal value of largest size. A coupling is the size of eQVzz/h, for the isotope's tabulated quadrupole moment Q (Stone, IAEA, INDC(NDS)-0833, 2021). A site's number counts its element's sites in the structure's order.", "Spin–orbit coupling is left out, which can move the gradients at and beside Hf. In our tests it moved some heavy elements' by next to nothing, and Bi's in Bi₂Se₃ by over half."], "caution": "Some of these results are doubtful; see the notes after them.", "values": {"sites": {"Hf1": {"Vzz_1e21_V_per_m2": -15.2, "asymmetry": 0.41, "isotope": "177Hf", "quadrupole_coupling_size_MHz": 1241, "highest_NQR_line_MHz": 261}, "Hf2": {"Vzz_1e21_V_per_m2": 18.2, "asymmetry": 0.09, "isotope": "177Hf", "quadrupole_coupling_size_MHz": 1483, "highest_NQR_line_MHz": 318}, "Mn": {"Vzz_1e21_V_per_m2": 3.06, "asymmetry": 0.22, "Vzz_axis": "along c", "isotope": "55Mn", "quadrupole_coupling_size_MHz": 24.4, "highest_NQR_line_MHz": 7.26}}}, "structure": {"cell": {"a": 3.262, "b": 4.794, "c": 9.713}, "sites": [["Hf", "2a", 0, 0, 0], ["Hf", "4j", 0.5, 0, 0.292], ["Mn", "2c", 0.5, 0.5, 0]], "relaxed_in": "r²SCAN", "starting_structure": "a guess, made by putting other elements into a known structure and scaling its cell"}, "ground_state": {"method": "r²SCAN", "program": "dft", "energy_above_hull_meV_per_atom": 96, "magnetic_order": "none"}, "notes_on_the_results": {"notes": ["By Löwdin's projections, Mn's d orbitals hold 6.03 electrons, and dxy + dx²−y² − (dxz + dyz)/2 − dz² is −0.04, with z along the axis of Vzz. These counts move charge from anions to cations, so they compare only between sites with like neighbours, and to about 0.03 electron. A positive imbalance makes Vzz more positive, but uneven p orbitals, which aren't counted, often outweigh it.", "At Hf1 and Hf2, a coarser mesh of k-points may change the gradient by up to a quarter, or by 0.04 × 10²¹ V/m² where it is small."]}, "run_times": {"this_property": ["r²SCAN single point with electric field gradients, 2 runs (4 atoms): 21 s (5,184 k-points) and 58 s (13,824 k-points) on 16 vCPUs (AMD EPYC).", "r²SCAN single point (4 atoms, 2,880 k-points): 48 s on 4 vCPUs (AMD EPYC).", "Together these used 24 vCPU-minutes."]}}